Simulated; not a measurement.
{"formula": "HoPtSb", "space_group": "F-43m", "property": "large polarons", "method": {"name": "r²SCAN, by Fröhlich's model and Feynman's solution of it, from the band masses, the Born charges and the vibrations at Γ", "program": "our DFT code", "known_error": "In our tests on six simple semiconductors and halides, the electrons' coupling lay within 20% of the value that follows from measurements in five (listed by Devreese, arXiv:cond-mat/0004497) and was half of it in CuCl (whose measured phonon we took from memory), and holes, edges of d or f bands and compounds of Pb, Bi or Po weren't tested; none of those tests used our PAW files with 4f in the core."}, "notes": ["Spin–orbit coupling is left out. Where an edge is made of the levels of Pt or Sb, other than s levels, it can change that carrier's mass severalfold, and the other values change with the mass.", "With 4f held in the core, the band edges are those of the other electrons, and the real crystal may have a 4f level between them.", "Masses are in electron masses, at the polar phonons' energy from each band edge, and α is the Fröhlich coupling. The model leaves out short-range forces, which can trap a carrier whatever its α.", "The remaining notes are on the crystal's structure and ground state.", "Ho is calculated as trivalent, with its 4f electrons held in the core, so their moment and levels are left out. Its PAW file is pslibrary's, regenerated with an added f projector that was set by agreement with VASP.", "The ground state's band edges weren't searched for again with spin–orbit coupling, so its gap with that may be too wide. The ground state's two gaps alone don't show whether spin–orbit coupling has inverted the bands.", "With spin–orbit coupling a gap in r²SCAN is usually too narrow, unless the bands are inverted, so it needn't be nearer the real one than the gap without.", "The ground state's values with spin–orbit coupling are our DFT code's without it, plus the changes that VASP finds in r²SCAN, since our DFT code can't add it with our PAW files that hold 4f electrons in the core."], "caution": "Some of these results are doubtful; see the notes after them.", "structure": {"cell": {"a": 6.548}, "sites": [["Ho", "4a", 0, 0, 0], ["Pt", "4c", 0.25, 0.25, 0.25], ["Sb", "4b", 0.5, 0.5, 0.5]], "relaxed_in": "r²SCAN", "starting_structure": "a calculated one from the Materials Project"}, "values": {"electron_frohlich_coupling": 0.025, "electron_polaron_binding_meV": 0.43, "electron_polaron_mass_m_e": 0.047, "hole_frohlich_coupling": 0.056, "hole_polaron_binding_meV": 0.97, "hole_polaron_mass_m_e": 0.24, "mean_longitudinal_polar_phonon_meV": 17}, "ground_state": {"method": "r²SCAN", "program": "our DFT code", "energy_above_hull_meV_per_atom": 0, "magnetic_order_without_4f_moments": "none"}, "notes_on_the_results": {"notes": ["ε∞ is 18.09 and ε₀ is 19.6, and 1/ε∞ − 1/ε₀, as a mean over directions, is 0.00414. The longitudinal polar modes that screen most lie at about 18 meV.", "Electrons, at Γ: the conductivity mass is 0.047, and α uses ⟨√m⟩² = 0.047. Summed over the polar modes, α is 0.03, and with a mean phonon of 17 meV the length √(ħ/2mω) is 68.8 Å. The polaron is bound by 0.43 meV, and its mass is 0.047.", "Holes, at Γ: the conductivity mass is 0.24, and α uses ⟨√m⟩² = 0.23, over 3 bands. Summed over the polar modes, α is 0.06, and with a mean phonon of 17 meV the length √(ħ/2mω) is 30.8 Å. The polaron is bound by 0.97 meV, and its mass is 0.24. With the band's anisotropy, the coupling is taken to add to the polaron's mass as α = 0.06 would in a round band. By direction and band, the masses run from about 0.034 to 1.2 or more, so one mass stands for them only roughly.", "With so narrow a calculated gap, ε∞ and a light band's mass can be far off, and the polarons' values with them.", "Spin–orbit coupling more than halves the gap in r²SCAN, so these values, which leave it out, may be far off.", "The remaining notes are on the crystal's structure and ground state.", "Without spin–orbit coupling, a narrow gap in r²SCAN of a compound of Sb, Te, Hg or Tl can be too wide as well as too narrow."]}, "run_times": {"this_property": ["Our DFT code, r²SCAN DFPT Γ-point phonons, permittivity and Born charges with their ground state (3 atoms, 8×8×8 k-mesh, 10×10×10 non-uniform k-mesh for the field's response in a reduced basis): 2.6 min on 4 vCPUs (AMD EPYC).", "Our DFT code, r²SCAN single point with band energies (3 atoms, 7×7×7 k-mesh, bands at 49 k-points): 7 s on 4 vCPUs (AMD EPYC).", "Together these used 11 vCPU-minutes."]}}